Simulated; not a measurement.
{"material": "amorphous Zr₅₀Hf₃₆Mg₁₄ oxide", "family": "amorphous high-κ oxides", "design": {"base": "Zr", "second": "Mg", "second_percent": 14, "third": "Hf", "third_percent": 36, "fourth": null, "fourth_percent": 0, "nitrogen": 0}, "nominal_atomic_percent": {"Hf": 12.59, "Mg": 4.9, "O": 65.03, "Zr": 17.48}, "method": "One cell of this glass, which learned potentials quenched from the melt and DFT then relaxed. One cell's values scatter about the glass's. Springs kept the hot anions from pairing. So fast a quench leaves more disorder than a real glass has, and the composition may really crystallise or unmix. VASP then calculated the cells in r²SCAN+rVV10 at one k-point, without spin. A cell counts as relaxed if no force is over 0.15 eV/Å. A learned potential proposes how the ions follow a strain or a field, and directions in which it slides are pinned. That can leave one cell's modulus a fifth too high. The moduli are Voigt's averages, an upper bound. Neighbours are counted within 1.32 times the cation's usual distance to its three nearest anions, and their means are over the cations. The mean bond length averages each kind of bond's median. The formation energy is from the elements' crystals and molecules, whose runs had their own cutoff and k-meshes, with no correction. The electrons' responses are plain r²SCAN's. The spectrum is of independent electrons on a finer mesh, with the empty bands raised by HSE06's shift. Tauc's line is fitted where α is 30,000 to 200,000 per cm, and no gap is given where it ends well below the cells' lowest transitions. The index is at 633 nm, from ε∞ in a finite field, with that spectrum's dispersion.", "check_against_measurements": {"summary": "Against measurements on dense films and bulk glasses of oxides and oxynitrides, this method's mean error, and its root-mean-square error in a change, were: density 1% low and 5% (45 cases); Young's modulus 18% low and 21% (29 cases); index 1% high and 3% (34 cases); dielectric constant κ 3% low and 37% (76 cases); Tauc gap 13% low and 23% (31 cases, and 1 with no value). Over amorphous materials of all sorts, they were 1% high and 2% for 50 bond lengths, and 1% high and 13% for 53 coordination numbers. No formation energy or thermal conductivity was compared.", "properties": {"density": {"bar": "met", "least_change_taken_as_resolved": "12%"}, "Young's modulus": {"bar": "missed, with an error in a change of 21% (23% among films), against a bar of 11% and 64% for predicting no change", "least_change_taken_as_resolved": "26%"}, "refractive index": {"bar": "missed, with an error in a change of 4.1% among films, against a bar of 3.5% and 19% for predicting no change", "least_change_taken_as_resolved": "7%"}, "dielectric constant κ": {"bar": "missed, with an error in a change of 37% (45% among films), against a bar of 15% and 90% for predicting no change", "least_change_taken_as_resolved": "57%"}, "Tauc gap": {"bar": "missed, with an error in a change of 23%, against a bar of 9% and 39% for predicting no change", "least_change_taken_as_resolved": "26%"}, "mean bond length": {"bar": "missed, with an error in a change of 2.7% among films, against a bar of 2% and 22% for predicting no change", "least_change_taken_as_resolved": "4%"}, "mean coordination number": {"bar": "missed, with an error in a change of 13% (15% among films), against a bar of 10% and 69% for predicting no change", "least_change_taken_as_resolved": "17%"}}}, "known_limit": "In the comparison with measurements, five of nine films with much La or Zr had a calculated κ of 1.6 to 1.8 times the measured one, though two of LaLuO₃ had a third too little. So a rise in κ that comes from adding either may not be real.", "atoms_in_the_cell": {"Hf": 13, "Mg": 5, "O": 67, "Zr": 18}, "density_g_per_cm3": 6.748, "youngs_modulus_gpa": 155.507, "mean_coordination": 6.306, "mean_bond_length_angstrom": 2.122, "formation_energy_ev_per_atom": -3.608, "static_dielectric_constant": 19.748, "refractive_index": 2.108, "tauc_gap_ev": 5.197, "bulk_modulus_gpa": 150.454, "shear_modulus_gpa": 58.561, "electronic_dielectric_constant": 4.304, "hse06_gap_between_levels_at_gamma_ev": 5.198, "failures": [], "structure_from_the_learned_potential": {"cubic_cell_side_angstrom": 10.846, "positions_angstrom": {"Hf": [[3.044, 7.664, 4.243], [0.856, 1.368, 4.5], [3.931, 0.251, 4.754], [5.046, 2.551, 10.313], [4.394, 5.195, 1.625], [3.02, 10.626, 10.056], [8.573, 8.622, 1.681], [10.101, 8.803, 4.47], [1.115, 9.14, 1.544], [8.284, 5.093, 2.813], [5.528, 4.906, 4.805], [1.129, 4.451, 3.556], [0.111, 8.035, 9.402]], "Mg": [[9.571, 5.371, 8.957], [8.248, 2.288, 8.828], [6.635, 10.159, 3.555], [9.758, 10.838, 10.385], [4.754, 8.576, 2.008]], "O": [[7.731, 0.962, 3.429], [2.687, 1.486, 3.485], [6.054, 6.155, 6.477], [9.866, 7.083, 5.434], [5.245, 6.954, 0.856], [5.297, 0.884, 3.46], [3.77, 7.502, 6.043], [1.93, 8.649, 10.47], [1.626, 3.037, 8.085], [2.053, 0.072, 8.422], [5.222, 3.902, 6.6], [8.263, 9.034, 3.677], [10.292, 5.205, 7.021], [7.696, 5.469, 8.446], [5.044, 10.03, 6.21], [3.669, 4.126, 4.762], [7.769, 6.72, 1.824], [8.381, 3.151, 2.022], [5.432, 6.765, 9.019], [10.359, 9.972, 8.707], [9.998, 1.71, 0.431], [8.662, 2.901, 6.974], [3.198, 5.72, 10.723], [4.95, 0.571, 9.485], [4.485, 9.436, 0.211], [9.288, 7.562, 8.294], [1.831, 0.116, 0.993], [1.183, 8.141, 7.707], [8.815, 5.234, 0.029], [6.341, 2.646, 8.678], [5.869, 4.561, 10.629], [8.631, 10.604, 1.181], [10.477, 8.125, 2.582], [7.432, 0.464, 6.628], [9.778, 9.829, 6.191], [3.844, 8.79, 8.582], [7.402, 8.271, 6.567], [3.159, 1.788, 10.564], [1.261, 3.602, 0.17], [4.449, 6.316, 3.435], [6.51, 9.425, 1.767], [7.791, 5.473, 4.688], [2.323, 5.378, 7.35], [6.599, 3.065, 4.582], [1.242, 8.48, 5.153], [0.547, 2.52, 2.564], [10.833, 10.695, 3.3], [1.198, 3.337, 5.343], [0.513, 6.035, 9.574], [4.297, 9.29, 3.815], [9.745, 2.169, 4.384], [8.101, 0.34, 9.347], [10.299, 8.923, 0.278], [2.559, 4.398, 2.255], [9.901, 3.404, 9.218], [6.151, 4.552, 2.661], [6.387, 9.603, 8.488], [3.971, 3.839, 8.858], [2.04, 10.829, 5.409], [4.467, 3.023, 1.49], [6.368, 1.425, 0.646], [1.633, 6.086, 4.527], [10.3, 4.971, 2.551], [7.617, 8.352, 10.568], [4.119, 1.551, 6.439], [2.635, 8.077, 2.192], [0.14, 1.22, 6.502]], "Zr": [[5.789, 4.783, 8.257], [0.938, 10.132, 7.01], [8.449, 9.628, 7.787], [5.615, 0.588, 7.559], [2.395, 2.25, 1.552], [8.034, 1.932, 5.359], [6.294, 2.368, 2.535], [0.94, 6.6, 6.406], [3.21, 3.483, 6.607], [9.459, 1.237, 2.383], [5.267, 8.142, 7.209], [8.232, 6.45, 6.536], [2.042, 4.612, 9.399], [7.075, 6.364, 10.649], [10.134, 3.678, 0.493], [3.872, 7.617, 10.179], [10.717, 3.12, 7.142], [6.556, 10.277, 10.681]]}}, "structure_relaxed_by_dft": {"cubic_cell_side_angstrom": 10.826, "positions_angstrom": {"Hf": [[3.037, 7.645, 4.236], [0.859, 1.364, 4.486], [3.924, 0.255, 4.75], [5.032, 2.554, 10.286], [4.385, 5.182, 1.616], [3.015, 10.602, 10.026], [8.546, 8.603, 1.679], [10.085, 8.781, 4.452], [1.105, 9.129, 1.548], [8.256, 5.082, 2.798], [5.513, 4.907, 4.791], [1.138, 4.442, 3.544], [0.109, 8.024, 9.392]], "Mg": [[9.559, 5.367, 8.946], [8.225, 2.296, 8.811], [6.61, 10.129, 3.566], [9.74, 0.003, 10.361], [4.747, 8.561, 2.01]], "O": [[7.709, 0.951, 3.418], [2.686, 1.478, 3.471], [6.047, 6.143, 6.46], [9.849, 7.07, 5.431], [5.232, 6.947, 0.864], [5.289, 0.893, 3.465], [3.755, 7.477, 6.037], [1.922, 8.639, 10.45], [1.621, 3.018, 8.081], [2.048, 0.083, 8.397], [5.2, 3.895, 6.572], [8.242, 9.013, 3.679], [10.266, 5.19, 7.009], [7.683, 5.447, 8.434], [5.04, 10.004, 6.2], [3.654, 4.107, 4.731], [7.742, 6.71, 1.814], [8.369, 3.135, 2.022], [5.408, 6.755, 8.998], [10.337, 9.953, 8.695], [9.993, 1.708, 0.437], [8.64, 2.895, 6.955], [3.194, 5.707, 10.708], [4.937, 0.573, 9.471], [4.479, 9.428, 0.22], [9.28, 7.529, 8.287], [1.832, 0.119, 0.99], [1.182, 8.128, 7.694], [8.797, 5.231, 0.039], [6.323, 2.643, 8.645], [5.857, 4.552, 10.611], [8.605, 10.583, 1.165], [10.452, 8.093, 2.572], [7.421, 0.448, 6.608], [9.762, 9.8, 6.177], [3.829, 8.794, 8.576], [7.385, 8.25, 6.566], [3.15, 1.788, 10.531], [1.261, 3.593, 0.174], [4.447, 6.3, 3.437], [6.496, 9.402, 1.775], [7.782, 5.461, 4.674], [2.314, 5.354, 7.335], [6.591, 3.069, 4.565], [1.241, 8.466, 5.133], [0.547, 2.524, 2.571], [0.005, 10.655, 3.275], [1.195, 3.323, 5.326], [0.518, 6.027, 9.567], [4.289, 9.273, 3.818], [9.73, 2.14, 4.368], [8.084, 0.354, 9.323], [10.274, 8.909, 0.284], [2.559, 4.402, 2.241], [9.883, 3.394, 9.205], [6.145, 4.546, 2.645], [6.373, 9.591, 8.476], [3.965, 3.825, 8.84], [2.041, 10.805, 5.4], [4.457, 3.019, 1.476], [6.365, 1.432, 0.636], [1.635, 6.07, 4.528], [10.277, 4.961, 2.557], [7.608, 8.346, 10.537], [4.123, 1.547, 6.423], [2.638, 8.067, 2.185], [0.134, 1.217, 6.483]], "Zr": [[5.773, 4.776, 8.23], [0.934, 10.112, 6.991], [8.428, 9.608, 7.768], [5.607, 0.59, 7.553], [2.389, 2.238, 1.538], [8.013, 1.918, 5.342], [6.279, 2.364, 2.524], [0.934, 6.591, 6.397], [3.197, 3.469, 6.584], [9.44, 1.226, 2.374], [5.256, 8.132, 7.201], [8.219, 6.424, 6.522], [2.042, 4.598, 9.382], [7.056, 6.359, 10.617], [10.116, 3.68, 0.508], [3.862, 7.61, 10.174], [10.691, 3.112, 7.14], [6.548, 10.27, 10.666]]}}, "run_times": ["melt and quench on the learned potential PET-MAD-S 1.6 (with VASP's single points, to correct its pressure), 6 runs (97 to 103 atoms): 4,065 to 4,497 s each on 4 vCPUs (Intel Xeon).", "r²SCAN+rVV10 relaxation in VASP, 6 runs (97 to 103 atoms): 398 to 1,044 s each on 16 vCPUs (AMD EPYC).", "r²SCAN response to a field in VASP, 4 runs (103 atoms): 1,711 to 2,436 s each on 16 vCPUs (AMD EPYC, Intel Xeon).", "r²SCAN+rVV10 force constants in VASP, 4 runs (103 atoms): 498 to 1,680 s each on 16 vCPUs (AMD EPYC, Intel Xeon).", "r²SCAN+rVV10 elastic constants in VASP, 6 runs (97 to 103 atoms): 807 to 1,275 s each on 16 vCPUs (AMD EPYC).", "HSE06 levels in VASP, 4 runs (103 atoms): 176 to 330 s each on 16 vCPUs (AMD EPYC, Intel Xeon).", "r²SCAN optical spectrum in VASP, 4 runs (103 atoms): 882 to 1,161 s each on 16 vCPUs (AMD EPYC)."]}